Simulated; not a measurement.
{"formula": "Sr2NdTaO6", "space_group": "P2_1/c", "property": "point defect", "of": {"defect": "La on Sr's site"}, "method": {"name": "r²SCAN supercell at one k-point, searched from several starting structures in PBEsol, corrected for its size, and set against HSE06's band edges", "program": "VASP 6.6.1, with our DFT code for the band edges and the permittivity, and pydefect 0.10.1 for the correction"}, "notes": ["Charges from +1 to −1 were calculated, in a supercell of 80 atoms whose images lie 11.7 Å apart. There, at one mean-value k-point, away from Γ, VASP relaxed ten defect structures with PBEsol, and then, with r²SCAN, the best at each charge that the defect held. A relaxation stops, often at its first step in the second functional, once it is predicted to gain under 4 meV more in the first or 8 meV in the second, and that gain is counted. One that runs out of steps may have up to 50 meV left. The size correction (after Kumagai and Oba) uses a static permittivity of 27 to 36 by axis.", "Only the nearest neighbours are listed, so longer bonds may be left out. In such a compound of Ta, HSE06's gap may be too wide as well as too narrow, and the levels' depths err with it. The edges' error also passes into the formation energies of charged states, and of those with a shallow or localised carrier.", "The remaining notes are on the crystal's structure and ground state.", "Nd is calculated as trivalent, with its 4f electrons held in the core, so their moment and levels are left out. Its PAW file is pslibrary's, regenerated with an added f projector that was set by agreement with VASP.", "The gap in r²SCAN is usually too narrow, but the 4f levels that are left out, above all Pr's and Tb's, can really lie inside a wide gap, and make the real one narrower still.", "The ground state's values with spin–orbit coupling are our DFT code's without it, plus the changes that VASP finds in r²SCAN, since our DFT code can't add it with our PAW files that hold 4f electrons in the core."], "caution": "Some of these results are doubtful; see the notes after them.", "values": {"host_band_gap_eV": 5.27, "stable_charges": [1, 0], "further_charges_may_be_stable": true, "transition_levels": [{"charges": "+1/0", "above_valence_band_eV": 4.84, "below_conduction_band_eV": 0.43, "kind": "electron localised at the defect"}], "formation_energy_with_fermi_level_at_valence_band_top_eV": {"+1": -3.93, "0": 0.91}, "formation_energy_with_fermi_level_in_mid_gap_eV": -1.3, "growth_for_these_energies": {"favours_the_defect": "most", "chemical_potentials_from_elements_at_0_K_eV": {"La": -1.71, "Sr": -1.08}, "in_equilibrium_with": ["elemental Ta", "solid Nd₂O₃ from the Materials Project", "solid La₂O₃ from the Materials Project", "solid La₃TaO₇ from the Materials Project"]}, "unpaired_electrons": {"+1": 0, "0": 1}, "capture_of_a_carrier": {"charge_before": 0, "captures": "hole", "zero_phonon_line_eV": 4.84, "relaxation_energy_eV": 0.85, "mean_phonon_energy_meV": 70, "huang_rhys_factor": 12.2, "classical_barrier_to_nonradiative_capture_eV": 4.66, "emission_peak_if_radiative_eV": 3.99, "emission_width_at_300_K_eV": 0.61}}, "structure": {"cell": {"a": 5.871, "b": 6.015, "c": 10.203, "beta": 124.82}, "sites": [["Sr", "4e", 0.2604, 0.0443, 0.7487], ["Nd", "2a", 0, 0, 0], ["Ta", "2d", 0.5, 0, 0.5], ["O", "4e", 0.1772, 0.0352, 0.2722], ["O", "4e", 0.2735, 0.6863, 0.0469], ["O", "4e", 0.3732, 0.2729, 0.555]], "relaxed_in": "r²SCAN", "starting_structure": "a measured one from the Crystallography Open Database"}, "ground_state": {"method": "r²SCAN", "program": "our DFT code", "energy_above_hull_meV_per_atom": 0, "magnetic_order_without_4f_moments": "none"}, "notes_on_the_results": {"notes": ["Aligned by the mean electrostatic potential, HSE06's valence-band top lies 0.75 eV below r²SCAN's, and its conduction-band bottom 0.28 eV above r²SCAN's, whose gap is 4.25 eV with the supercell's settings. These values leave out spin–orbit coupling, which narrows the ground state's gap by 0.06 eV. The 4f electrons of Nd are held in the core, so any band edge, level or trapping that they would bring is left out. Unless it is said below, a deep level stays put while those edges move, so its depth changes by that edge's shift.", "At the level (+1/0) the electron is localised on a single Ta (one with 6 O neighbours). Its energy is taken from the orbital that it fills, in the distorted cell with that orbital empty, since r²SCAN would spread it out, and moves with the conduction-band bottom from r²SCAN to HSE06. It isn't known whether the defect can turn negative, since no starting structure put a second electron into the first one's distortion.", "At a charge of +1, it has 8 O at 2.40 to 2.94 Å, where Sr had 8 O at 2.50 to 3.01 Å. At a charge of 0 the defect has the localised electron. 53% of its orbital is on one Ta, with 18% on one La nearby. The Ta's 6 bonds to O, of 1.98 to 2.04 Å, lengthen by between 0.02 and 0.06 Å.", "At a charge of 0 the defect can capture a hole from the valence-band top, which frees 4.84 eV. The atoms then move, by 2.5 amu^½ Å in mass-weighted distance, and give 0.85 eV to phonons, so the emission peaks at 3.99 eV. Of that relaxation, 0.37 eV is the correction for the cell's size, mostly for the ions' polarisation beyond it. The motion and its forces are only those within the cell. By the forces that set off that motion, the phonons' mean energy is 70 meV, and so the Huang–Rhys factor is 12. That makes the band 0.57 eV wide at half its height in the cold, and 0.61 eV at 300 K. The two states' parabolas cross 4.7 eV up, which is the classical barrier to capture without light. Any error in HSE06's gap passes into these energies. Stiff modes rule the phonons' mean energy, so the Huang–Rhys factor is a lower bound. The hole is taken from its band's edge, though by this method it first traps itself in this crystal, by 0.74 eV, which would lower the zero-phonon line by as much. In our tests in GaN, this method's emission peaks were 0.15 to 0.9 eV too low.", "Where La has a partly filled d or f shell, its levels are less sure, since r²SCAN misplaces such a shell. At a charge of −1 the extra electrons spread widely from each of the search's usual starting structures that settled in PBEsol, whose conduction band lies too low. So four distorted starting structures were relaxed again at a k-point where that band lies 0.18 eV higher. None gave a settled structure with those electrons localised in the gap. A DX centre isn't ruled out.", "O₂ is taken as no richer than at 1000 K and 1 bar, and all else is at 0 K. With the Fermi level less than 3.93 eV above the valence-band top its energy is below zero, so it would form until it had pushed the Fermi level back."], "on_the_method": {"known_error": "Twenty donors' levels were 0.15 eV from measured ones on average, but the seven deeper than 0.1 eV were 0.4 off and the worst 1.4; formation energies were 0.5 eV off for Schottky and Frenkel pairs, nearly all in halides, and a like calculation of neutral oxygen vacancies was 0.8 eV off."}}, "run_times": {"this_property": ["Our DFT code, r²SCAN single point (20 atoms, 36 k-points): 9 s on 4 vCPUs (Intel Xeon 6975P-C).", "Our DFT code, HSE06 single point with band energies (20 atoms, 24 k-points, bands at 4 k-points): 97 s on 16 vCPUs (AMD EPYC).", "Our DFT code, r²SCAN single point with band energies (20 atoms, 64 k-points, bands at 4 k-points): 29 s on 4 vCPUs (AMD EPYC).", "Our DFT code, r²SCAN DFPT Γ-point phonons, permittivity and Born charges with their ground state (20 atoms, 36 k-points, 144-point k-mesh for the field's response in a reduced basis): 9.6 min on 16 vCPUs (AMD EPYC).", "pydefect, finite-size charge corrections, 17 runs: 2 to 3 s each on 4 vCPUs (AMD EPYC), summing to 36 s.", "Its runs, timed or not, include those on the perfect crystal, and any on an element, but not those behind its hull of competing phases."]}}